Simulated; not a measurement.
{"pair": "Zr–Os", "atomic_numbers": [40, 76], "series": ["Short-range repulsion between Zr and another atom", "Short-range repulsion between Os and another atom"], "about": "The energy of two neutral atoms as they're pushed together, over that of the separate atoms in the same method. It sets how an ion scatters and slows in plasma etching, sputtering and implantation. Each value is that of the lowest electronic state found with the nuclei at rest. A real collision can be too fast to stay in that state, and can eject electrons, and in a solid the neighbours change the last few eV.", "method": "All-electron calculations in PySCF, spin-unrestricted, with scalar relativity (spin-free X2C), Gaussian nuclei, density fitting and no spin–orbit coupling. The basis is Dyall's uncontracted all-electron triple-zeta one, to which we added even-tempered diffuse functions, and d and f functions in its gaps. It has no counterpoise correction. Of the functionals, r²SCAN is the main one, and only ωB97M-V has a term for dispersion.", "search": "At each distance r²SCAN searched the spins and the numbers of filled σ, π, δ and φ orbitals, in the like double-zeta basis, with real orbitals and the symmetry C2v. It moved one electron at a time, tried the neighbouring distances' configurations and orbitals, and tried opposite spins on the two atoms. The other methods ranked up to twelve of its configurations within 2 eV of its lowest, in that basis. Its own lowest few and each of theirs were then run in the triple-zeta basis, where each method gives its lowest. They all start from r²SCAN's orbitals, so they can miss a state that it puts higher or lacks, as where Hartree–Fock would part the two spins further, or slide into another of the same symmetry. No solution's stability was tested, so one may be a saddle point, and too high. For each free atom, up to eight within 2 eV were run in every method. A d-block atom was also run from every high-spin filling of its s and d orbitals, and of their hybrids. Under about 100 eV, Hartree–Fock then made a like search of its own for the pair, and gives the lower of its two results. MP2 and CCSD(T) weren't run on that search's states.", "correlated_methods": "CCSD(T) is unrestricted MP2 in the triple-zeta basis, plus the difference between CCSD(T) and MP2 in the double-zeta one, without its highest empty orbitals. For the pair it's the lowest over the configurations that are lowest in r²SCAN, ωB97M-V or MP2. A run with an amplitude over 0.6 has broken down, and isn't counted, for the pair or for an atom. CCSD(T) also needs the same Hartree–Fock determinant in both bases. So under 100 eV it isn't given where a jump in the difference between their MP2 correlation energies suggests otherwise, as at about 0.2% of points. MP2 and CCSD(T) correlate the outer 18 of the 116 electrons, and are given only at distances where a gap still lies between those and the rest. In MP2 tests of four heavy pairs that freeze shallow shells, that raised the repulsion by up to 4% at 20 to 110 eV, and by up to 16% at a few eV.", "formulas": "ZBL, Kr–C and Molière aren't calculations of this pair. They're the general screened Coulomb formulas that simulators of sputtering and implantation use, with the last two on Firsov's screening length, as in SDTrimSP's manual (Mutzke et al., report IPP 2019-02).", "numerical_checks": "A sample of 89 pairs was searched again, about twice as widely. Atoms with open d shells are the hardest to search, and there is one such atom in 39 of those pairs, and two in 14. Of the sample's 1845 distances, the second search was over 0.05 eV lower at 5 (at worst by 0.08 eV, for Mg–La at 2.2 Å, or 4% of its energy of 2.11 eV), and the first at 4 (at worst by 0.12 eV, for Br–Zr at 2 Å, or 7.1% of its energy of -1.67 eV). At 24 test geometries of 12 pairs, a much finer grid, exact integrals on the same density, and dropping fewer nearly dependent functions each moved r²SCAN's repulsion by at most 0.004 eV, and at most 0.7%.", "lab_check": "This sort of pair hasn't been checked against measurements, which we have only for pairs of noble gases. Pairs of noble gases missed our check against 26 curves of 14 pairs, which were fitted to the scattering of fast beams between 1954 and 1974, and mostly come from one review (Leonas, Sov. Phys. Usp. 15, 266 (1973)). At the middles of those curves, from 0.4 to 78 eV, r²SCAN's closest approach is off by a mean 5.4% (the mark was 5%, the signed mean is +3.7% and the worst 13%), CCSD(T)'s by 5.4% and the ZBL formula's by 9.7%. In its changes between pairs, of a mean 0.61 Å, r²SCAN is off by 21% (the mark was a third), with the right sign in 219 of the 222 over 0.1 Å.", "doubts": ["CCSD(T) puts the free Zr atom's configuration that is lowest in r²SCAN 0.7 eV over another. So the two methods' curves end in unlike atoms, and r²SCAN's last few eV are less sure, as are the formulas' errors against them.", "All the methods lack spin–orbit coupling, which is strong in Os. In rough tests of six pairs with W, Pt, Pb or Bi (smeared r²SCAN without spin, in the double-zeta basis), it raised the repulsion by 8 to 48% at 2 to 5 eV, and moved it by up to 5% near 35 eV, and by at most 0.6% over 200 eV. So the last few eV are probably too low, and the free atom's spin needn't be the real one's.", "Some of these results are doubtful; see the notes after them."], "free_atoms_in_r²SCAN": {"Zr": {"spin": 4, "highest_filled_level_eV": -3.19, "spin_in_other_methods": {"LDA": 2, "ωB97M-V": 2, "Hartree–Fock": 2, "MP2": 2, "CCSD(T)": 2}}, "Os": {"spin": 4, "highest_filled_level_eV": -5.02}}, "energies_eV": [{"distance_Å": 0.35, "r²SCAN": 10224.6, "LDA": 10201.0, "PBE0": 10218.7, "ωB97M-V": 10224.0, "Hartree–Fock": 10236.1, "ZBL": 11159.3, "Kr–C": 10007.9, "Molière": 11463.3}, {"distance_Å": 0.4, "r²SCAN": 7023.9, "LDA": 7003.9, "PBE0": 7019.4, "ωB97M-V": 7023.9, "Hartree–Fock": 7034.4, "ZBL": 7668.4, "Kr–C": 6809.3, "Molière": 8159.4}, {"distance_Å": 0.45, "r²SCAN": 4924.2, "LDA": 4907.3, "PBE0": 4920.3, "ωB97M-V": 4923.9, "Hartree–Fock": 4932.7, "ZBL": 5419.4, "Kr–C": 4759.4, "Molière": 5929.4}, {"distance_Å": 0.5, "r²SCAN": 3475.5, "LDA": 3462.1, "PBE0": 3472.2, "ωB97M-V": 3475.1, "Hartree–Fock": 3480.6, "ZBL": 3917.8, "Kr–C": 3401.5, "Molière": 4374.9}, {"distance_Å": 0.6, "r²SCAN": 1845.5, "LDA": 1835.8, "PBE0": 1843.7, "ωB97M-V": 1845.5, "Hartree–Fock": 1850.0, "ZBL": 2158.2, "Kr–C": 1831.7, "Molière": 2460.3}, {"distance_Å": 0.7, "r²SCAN": 1058.0, "LDA": 1050.3, "PBE0": 1056.8, "ωB97M-V": 1058.3, "Hartree–Fock": 1063.3, "MP2": 1057.8, "CCSD(T)": 1059.5, "ZBL": 1253.3, "Kr–C": 1040.2, "Molière": 1426.1}, {"distance_Å": 0.8, "r²SCAN": 626.1, "LDA": 619.5, "PBE0": 625.1, "ωB97M-V": 626.3, "Hartree–Fock": 631.7, "MP2": 626.3, "CCSD(T)": 627.9, "ZBL": 757.0, "Kr–C": 613.6, "Molière": 844.4}, {"distance_Å": 0.9, "r²SCAN": 372.0, "LDA": 366.5, "PBE0": 371.2, "ωB97M-V": 372.2, "Hartree–Fock": 377.7, "MP2": 371.8, "CCSD(T)": 373.6, "ZBL": 471.8, "Kr–C": 372.0, "Molière": 508.1}, {"distance_Å": 1.0, "r²SCAN": 221.8, "LDA": 217.2, "PBE0": 221.2, "ωB97M-V": 222.1, "Hartree–Fock": 227.2, "MP2": 221.2, "CCSD(T)": 223.0, "ZBL": 301.9, "Kr–C": 230.1, "Molière": 309.5}, {"distance_Å": 1.1, "r²SCAN": 132.3, "LDA": 128.3, "PBE0": 131.8, "ωB97M-V": 132.7, "Hartree–Fock": 137.6, "MP2": 131.3, "CCSD(T)": 133.3, "ZBL": 197.7, "Kr–C": 144.5, "Molière": 190.5}, {"distance_Å": 1.2, "r²SCAN": 77.95, "LDA": 74.32, "PBE0": 77.57, "ωB97M-V": 78.42, "Hartree–Fock": 83.16, "MP2": 76.53, "CCSD(T)": 78.71, "ZBL": 132.2, "Kr–C": 91.75, "Molière": 118.2}, {"distance_Å": 1.3, "r²SCAN": 44.39, "LDA": 40.95, "PBE0": 44.1, "ωB97M-V": 44.98, "Hartree–Fock": 49.73, "MP2": 43.24, "CCSD(T)": 45.11, "ZBL": 90.05, "Kr–C": 58.8, "Molière": 73.85}, {"distance_Å": 1.4, "r²SCAN": 23.55, "LDA": 20.24, "PBE0": 23.35, "ωB97M-V": 24.28, "Hartree–Fock": 29.1, "MP2": 22.14, "CCSD(T)": 24.15, "ZBL": 62.4, "Kr–C": 37.95, "Molière": 46.42}, {"distance_Å": 1.5, "r²SCAN": 10.71, "LDA": 7.483, "PBE0": 10.61, "ωB97M-V": 11.6, "Hartree–Fock": 16.54, "MP2": 9.076, "CCSD(T)": 11.21, "ZBL": 43.92, "Kr–C": 24.64, "Molière": 29.33}, {"distance_Å": 1.6, "r²SCAN": 2.963, "LDA": -0.202, "PBE0": 2.969, "ωB97M-V": 4.003, "Hartree–Fock": 9.155, "MP2": -0.163, "CCSD(T)": 3.222, "ZBL": 31.34, "Kr–C": 16.08, "Molière": 18.61}, {"distance_Å": 1.8, "r²SCAN": -4.038, "LDA": -7.111, "PBE0": -3.842, "ωB97M-V": -2.7, "Hartree–Fock": 2.967, "MP2": -7.697, "CCSD(T)": -3.927, "ZBL": 16.54, "Kr–C": 6.928, "Molière": 7.581}, {"distance_Å": 2.0, "r²SCAN": -5.622, "LDA": -8.652, "PBE0": -5.289, "ωB97M-V": -4.041, "Hartree–Fock": 0.832, "MP2": -9.322, "CCSD(T)": -5.73, "ZBL": 9.077, "Kr–C": 3.024, "Molière": 3.126}], "closest_approach": {"about": "The turning point of a head-on collision with that energy in the centre-of-mass frame, by interpolating each method's energies.", "values": [{"energy_eV": 1, "distance_Å": {"r²SCAN": 1.637, "LDA": 1.58, "PBE0": 1.638, "ωB97M-V": 1.661, "Hartree–Fock": 1.972, "MP2": 1.583, "CCSD(T)": 1.642, "ZBL": 2.813, "Kr–C": 2.271, "Molière": 2.261}, "formulas'_errors_in_%_of_r²SCAN's_distance": {"ZBL": 71.8, "Kr–C": 38.7, "Molière": 38.1}, "of_the_methods_but_Hartree–Fock": {"spread_in_%_of_r²SCAN's_distance": 5.0, "against_ZBL": "all stop the atoms closer together"}}, {"energy_eV": 3, "distance_Å": {"r²SCAN": 1.599, "LDA": 1.551, "PBE0": 1.599, "ωB97M-V": 1.619, "Hartree–Fock": 1.798, "MP2": 1.559, "CCSD(T)": 1.604, "ZBL": 2.395, "Kr–C": 2.002, "Molière": 2.009}, "formulas'_errors_in_%_of_r²SCAN's_distance": {"ZBL": 49.8, "Kr–C": 25.2, "Molière": 25.6}, "of_the_methods_but_Hartree–Fock": {"spread_in_%_of_r²SCAN's_distance": 4.2, "against_ZBL": "all stop the atoms closer together"}}, {"energy_eV": 10, "distance_Å": {"r²SCAN": 1.507, "LDA": 1.476, "PBE0": 1.506, "ωB97M-V": 1.517, "Hartree–Fock": 1.585, "MP2": 1.492, "CCSD(T)": 1.512, "ZBL": 1.967, "Kr–C": 1.712, "Molière": 1.738}, "formulas'_errors_in_%_of_r²SCAN's_distance": {"ZBL": 30.5, "Kr–C": 13.6, "Molière": 15.3}, "of_the_methods_but_Hartree–Fock": {"spread_in_%_of_r²SCAN's_distance": 2.7, "against_ZBL": "all stop the atoms closer together"}}, {"energy_eV": 30, "distance_Å": {"r²SCAN": 1.364, "LDA": 1.347, "PBE0": 1.362, "ωB97M-V": 1.367, "Hartree–Fock": 1.394, "MP2": 1.357, "CCSD(T)": 1.367, "ZBL": 1.613, "Kr–C": 1.454, "Molière": 1.495}, "formulas'_errors_in_%_of_r²SCAN's_distance": {"ZBL": 18.3, "Kr–C": 6.6, "Molière": 9.6}, "of_the_methods_but_Hartree–Fock": {"spread_in_%_of_r²SCAN's_distance": 1.5, "against_ZBL": "all stop the atoms closer together"}}, {"energy_eV": 100, "distance_Å": {"r²SCAN": 1.153, "LDA": 1.146, "PBE0": 1.153, "ωB97M-V": 1.154, "Hartree–Fock": 1.164, "MP2": 1.151, "CCSD(T)": 1.155, "ZBL": 1.272, "Kr–C": 1.181, "Molière": 1.235}, "formulas'_errors_in_%_of_r²SCAN's_distance": {"ZBL": 10.3, "Kr–C": 2.4, "Molière": 7.1}, "of_the_methods_but_Hartree–Fock": {"spread_in_%_of_r²SCAN's_distance": 0.7, "against_ZBL": "all stop the atoms closer together"}}, {"energy_eV": 300, "distance_Å": {"r²SCAN": 0.942, "LDA": 0.938, "PBE0": 0.941, "ωB97M-V": 0.942, "Hartree–Fock": 0.945, "MP2": 0.941, "CCSD(T)": 0.942, "ZBL": 1.001, "Kr–C": 0.944, "Molière": 1.006}, "formulas'_errors_in_%_of_r²SCAN's_distance": {"ZBL": 6.4, "Kr–C": 0.3, "Molière": 6.9}, "of_the_methods_but_Hartree–Fock": {"spread_in_%_of_r²SCAN's_distance": 0.4, "against_ZBL": "all stop the atoms closer together"}}, {"energy_eV": 1000, "distance_Å": {"r²SCAN": 0.711, "LDA": 0.709, "PBE0": 0.71, "ωB97M-V": 0.711, "Hartree–Fock": 0.712, "MP2": 0.711, "CCSD(T)": 0.711, "ZBL": 0.744, "Kr–C": 0.707, "Molière": 0.767}, "formulas'_errors_in_%_of_r²SCAN's_distance": {"ZBL": 4.7, "Kr–C": -0.5, "Molière": 8.0}, "of_the_methods_but_Hartree–Fock": {"spread_in_%_of_r²SCAN's_distance": 0.3, "against_ZBL": "all stop the atoms closer together"}}, {"energy_eV": 3000, "distance_Å": {"r²SCAN": 0.522, "LDA": 0.521, "PBE0": 0.522, "ωB97M-V": 0.522, "Hartree–Fock": 0.522, "ZBL": 0.543, "Kr–C": 0.519, "Molière": 0.565}, "formulas'_errors_in_%_of_r²SCAN's_distance": {"ZBL": 4.1, "Kr–C": -0.5, "Molière": 8.2}, "of_the_methods_but_Hartree–Fock": {"spread_in_%_of_r²SCAN's_distance": 0.1, "against_ZBL": "all stop the atoms closer together"}}]}, "momentum_transfer_cross_section": {"about": "The classical scattering integral of 1 − cos θ over the impact area, at that energy in the centre-of-mass frame, by our own quadrature. A calculated curve counts only where it's positive, so the pair's attraction is left out. The nuclear stopping is the energy that the moving atom loses to one at rest, integrated over the impact area, and so is that area times half its loss in a head-on collision. It's for the elements' mean masses, and leaves out electronic stopping.", "values": [{"energy_eV": 100, "area_Å²": {"r²SCAN": 4.7, "LDA": 4.64, "PBE0": 4.69, "ωB97M-V": 4.71, "MP2": 4.69, "CCSD(T)": 4.72, "ZBL": 5.85, "Kr–C": 4.96, "Molière": 5.36}, "formulas'_errors_in_%_of_r²SCAN's_area": {"ZBL": 24.4, "Kr–C": 5.5, "Molière": 14.0}, "nuclear_stopping": {"Zr on Os": {"energy_in_the_laboratory_eV": 148, "eV_Å²": {"r²SCAN": 305.0, "ZBL": 379.0}}, "Os on Zr": {"energy_in_the_laboratory_eV": 309, "eV_Å²": {"r²SCAN": 636.0, "ZBL": 791.0}}}}, {"energy_eV": 300, "area_Å²": {"r²SCAN": 3.23, "LDA": 3.2, "PBE0": 3.22, "ωB97M-V": 3.23, "MP2": 3.23, "CCSD(T)": 3.23, "ZBL": 3.69, "Kr–C": 3.26, "Molière": 3.65}, "formulas'_errors_in_%_of_r²SCAN's_area": {"ZBL": 14.4, "Kr–C": 1.0, "Molière": 13.0}, "nuclear_stopping": {"Zr on Os": {"energy_in_the_laboratory_eV": 444, "eV_Å²": {"r²SCAN": 627.0, "ZBL": 718.0}}, "Os on Zr": {"energy_in_the_laboratory_eV": 926, "eV_Å²": {"r²SCAN": 1310.0, "ZBL": 1500.0}}}}, {"energy_eV": 1000, "area_Å²": {"r²SCAN": 1.92, "LDA": 1.91, "PBE0": 1.92, "ωB97M-V": 1.92, "MP2": 1.92, "CCSD(T)": 1.92, "ZBL": 2.1, "Kr–C": 1.89, "Molière": 2.2}, "formulas'_errors_in_%_of_r²SCAN's_area": {"ZBL": 9.3, "Kr–C": -1.4, "Molière": 14.8}, "nuclear_stopping": {"Zr on Os": {"energy_in_the_laboratory_eV": 1480, "eV_Å²": {"r²SCAN": 1240.0, "ZBL": 1360.0}}, "Os on Zr": {"energy_in_the_laboratory_eV": 3085, "eV_Å²": {"r²SCAN": 2590.0, "ZBL": 2840.0}}}}, {"energy_eV": 3000, "area_Å²": {"r²SCAN": 1.07, "LDA": 1.07, "PBE0": 1.07, "ωB97M-V": 1.07, "ZBL": 1.16, "Kr–C": 1.06, "Molière": 1.26}, "formulas'_errors_in_%_of_r²SCAN's_area": {"ZBL": 8.7, "Kr–C": -1.0, "Molière": 17.5}, "nuclear_stopping": {"Zr on Os": {"energy_in_the_laboratory_eV": 4439, "eV_Å²": {"r²SCAN": 2080.0, "ZBL": 2260.0}}, "Os on Zr": {"energy_in_the_laboratory_eV": 9256, "eV_Å²": {"r²SCAN": 4330.0, "ZBL": 4710.0}}}}]}, "electronic_states": {"about": "In r²SCAN. The screening is the energy as a share of the bare nuclei's repulsion. The spin is the excess of electrons with one spin over those with the other, or 2S. Where S² is well over S(S + 1), the determinant mixes several spin states, and its spin needn't be the true ground state's. Other methods' spins are given where their lowest configuration's differs. A dipole is positive if the second atom's end is. The next configuration's energy is over the lowest's, and is given only where one that was run lies within 1 eV. It has to differ in its numbers of σ, π, δ or φ electrons, or of doubly filled orbitals.", "values": [{"distance_Å": 0.35, "screening": 0.0818, "electrons": "40 σ, 48 π, 24 δ, 4 φ", "spin": 0, "S²": 0.0, "highest_filled_level_eV": -5.18, "dipole_D": -1.2, "next_configuration_eV": 0.26, "starts_tried": 18}, {"distance_Å": 0.4, "screening": 0.0642, "electrons": "41 σ, 48 π, 23 δ, 4 φ", "spin": 2, "S²": 2.01, "highest_filled_level_eV": -1.86, "dipole_D": -3.73, "next_configuration_eV": 0.23, "starts_tried": 25}, {"distance_Å": 0.45, "screening": 0.0506, "electrons": "42 σ, 49 π, 21 δ, 4 φ", "spin": 2, "S²": 2.01, "highest_filled_level_eV": -2.33, "dipole_D": -3.47, "next_configuration_eV": 0.08, "starts_tried": 23}, {"distance_Å": 0.5, "screening": 0.0397, "electrons": "42 σ, 50 π, 20 δ, 4 φ", "spin": 2, "S²": 2.01, "highest_filled_level_eV": -2.78, "dipole_D": -1.25, "next_configuration_eV": 0.45, "starts_tried": 18}, {"distance_Å": 0.6, "screening": 0.0253, "electrons": "43 σ, 49 π, 20 δ, 4 φ", "spin": 2, "S²": 2.01, "highest_filled_level_eV": -2.63, "dipole_D": -3.33, "next_configuration_eV": 0.11, "starts_tried": 17}, {"distance_Å": 0.7, "screening": 0.0169, "electrons": "43 σ, 49 π, 20 δ, 4 φ", "spin": 2, "S²": 2.0, "highest_filled_level_eV": -2.47, "dipole_D": -5.13, "next_configuration_eV": 0.35, "starts_tried": 17}, {"distance_Å": 0.8, "screening": 0.0114, "electrons": "44 σ, 48 π, 20 δ, 4 φ", "spin": 0, "S²": 0.55, "highest_filled_level_eV": -2.99, "dipole_D": -1.13, "next_configuration_eV": 0.21, "starts_tried": 13}, {"distance_Å": 0.9, "screening": 0.00765, "electrons": "44 σ, 48 π, 20 δ, 4 φ", "spin": 0, "S²": 0.05, "highest_filled_level_eV": -3.28, "dipole_D": -2.74, "next_configuration_eV": 0.65, "starts_tried": 8}, {"distance_Å": 1.0, "screening": 0.00507, "electrons": "44 σ, 48 π, 20 δ, 4 φ", "spin": 0, "S²": 0.0, "highest_filled_level_eV": -3.39, "dipole_D": -3.13, "next_configuration_eV": 0.81, "starts_tried": 8}, {"distance_Å": 1.1, "screening": 0.00332, "electrons": "44 σ, 48 π, 20 δ, 4 φ", "spin": 0, "S²": 0.0, "highest_filled_level_eV": -3.39, "dipole_D": -3.44, "next_configuration_eV": 0.8, "starts_tried": 8}, {"distance_Å": 1.2, "screening": 0.00214, "electrons": "44 σ, 48 π, 20 δ, 4 φ", "spin": 0, "S²": 0.06, "highest_filled_level_eV": -3.37, "dipole_D": -3.43, "next_configuration_eV": 0.74, "starts_tried": 20}, {"distance_Å": 1.3, "screening": 0.00132, "electrons": "44 σ, 48 π, 20 δ, 4 φ", "spin": 0, "S²": 0.12, "highest_filled_level_eV": -3.41, "dipole_D": -3.3, "next_configuration_eV": 0.7, "starts_tried": 20}, {"distance_Å": 1.4, "screening": 0.000753, "electrons": "44 σ, 48 π, 20 δ, 4 φ", "spin": 0, "S²": 0.13, "highest_filled_level_eV": -3.51, "dipole_D": -3.27, "next_configuration_eV": 0.71, "starts_tried": 28}, {"distance_Å": 1.5, "screening": 0.000367, "electrons": "44 σ, 48 π, 20 δ, 4 φ", "spin": 0, "S²": 0.09, "highest_filled_level_eV": -3.67, "dipole_D": -3.42, "next_configuration_eV": 0.79, "starts_tried": 28}, {"distance_Å": 1.6, "screening": 0.000108, "electrons": "44 σ, 48 π, 20 δ, 4 φ", "spin": 0, "S²": 0.0, "highest_filled_level_eV": -3.89, "dipole_D": -3.73, "next_configuration_eV": 0.93, "starts_tried": 30}, {"distance_Å": 1.8, "screening": -0.000166, "electrons": "44 σ, 48 π, 20 δ, 4 φ", "spin": 0, "S²": 0.0, "highest_filled_level_eV": -4.39, "dipole_D": -3.91, "starts_tried": 28}, {"distance_Å": 2.0, "screening": -0.000257, "electrons": "44 σ, 48 π, 20 δ, 4 φ", "spin": 0, "S²": 0.0, "highest_filled_level_eV": -4.01, "dipole_D": -4.26, "next_configuration_eV": 0.96, "starts_tried": 29}]}, "convergence_with_the_basis": [{"distance_Å": 0.5, "r²SCAN_eV": {"double_zeta": 3496.8, "triple_zeta": 3475.5, "quadruple_zeta": 3469.1}, "triple_over_quadruple_in_%": 0.2}, {"distance_Å": 0.9, "r²SCAN_eV": {"double_zeta": 375.0, "triple_zeta": 372.0, "quadruple_zeta": 369.5}, "triple_over_quadruple_in_%": 0.7}, {"distance_Å": 1.4, "r²SCAN_eV": {"double_zeta": 23.93, "triple_zeta": 23.55, "quadruple_zeta": 23.22}, "triple_over_quadruple_in_%": 1.4}, {"distance_Å": 1.6, "r²SCAN_eV": {"double_zeta": 3.124, "triple_zeta": 2.963, "quadruple_zeta": 2.835}, "triple_over_quadruple_in_%": 4.5}], "against_VASP": {"about": "How close VASP's PAW files can come. These are other runs than those above: r²SCAN without spin and with Fermi smearing of 0.3 eV, for the pair and its atoms, so that both codes treat spin and occupations alike. The values are free energies. VASP had its PBE-made files, a cubic box of 11 Å and the stated cutoff. Its error is against PySCF with all electrons, and includes those of its frozen cores, its overlapping spheres, its cutoff and its box, and that of PySCF's basis. The box's reached 3.5% in tests with Cs, at 3 eV. VASP's error is given as a percentage only where the all-electron repulsion is over 3 eV. A null is a run that didn't converge or finish, as VASP's may not where its spheres overlap far.", "values": [{"distance_Å": 1.1, "all_electrons_eV": 129.8, "VASP_eV": {"Zr_sv and Os at 400 eV": 85.89, "Zr_sv and Os_pv at 400 eV": 120.6, "Zr_sv_GW and Os_sv_GW at 900 eV": 136.8}, "error_in_%": {"Zr_sv and Os at 400 eV": -33.8, "Zr_sv and Os_pv at 400 eV": -7.1, "Zr_sv_GW and Os_sv_GW at 900 eV": 5.4}}, {"distance_Å": 1.2, "all_electrons_eV": 75.44, "VASP_eV": {"Zr_sv and Os at 400 eV": 55.66, "Zr_sv and Os_pv at 400 eV": 77.13, "Zr_sv_GW and Os_sv_GW at 900 eV": 80.7}, "error_in_%": {"Zr_sv and Os at 400 eV": -26.2, "Zr_sv and Os_pv at 400 eV": 2.2, "Zr_sv_GW and Os_sv_GW at 900 eV": 7.0}}, {"distance_Å": 1.3, "all_electrons_eV": 41.89, "VASP_eV": {"Zr_sv and Os at 400 eV": 36.49, "Zr_sv and Os_pv at 400 eV": 47.22, "Zr_sv_GW and Os_sv_GW at 900 eV": 44.73}, "error_in_%": {"Zr_sv and Os at 400 eV": -12.9, "Zr_sv and Os_pv at 400 eV": 12.7, "Zr_sv_GW and Os_sv_GW at 900 eV": 6.8}}, {"distance_Å": 1.4, "all_electrons_eV": 21.07, "VASP_eV": {"Zr_sv and Os at 400 eV": 21.45, "Zr_sv and Os_pv at 400 eV": 26.08, "Zr_sv_GW and Os_sv_GW at 900 eV": 22.27}, "error_in_%": {"Zr_sv and Os at 400 eV": 1.8, "Zr_sv and Os_pv at 400 eV": 23.8, "Zr_sv_GW and Os_sv_GW at 900 eV": 5.7}}, {"distance_Å": 1.5, "all_electrons_eV": 8.245, "VASP_eV": {"Zr_sv and Os at 400 eV": 9.764, "Zr_sv and Os_pv at 400 eV": 11.76, "Zr_sv_GW and Os_sv_GW at 900 eV": 8.684}, "error_in_%": {"Zr_sv and Os at 400 eV": 18.4, "Zr_sv and Os_pv at 400 eV": 42.7, "Zr_sv_GW and Os_sv_GW at 900 eV": 5.3}}, {"distance_Å": 1.6, "all_electrons_eV": 0.512, "VASP_eV": {"Zr_sv and Os at 400 eV": 1.791, "Zr_sv and Os_pv at 400 eV": 2.699, "Zr_sv_GW and Os_sv_GW at 900 eV": 0.679}}, {"distance_Å": 1.8, "all_electrons_eV": -6.465, "VASP_eV": {"Zr_sv and Os at 400 eV": -5.912, "Zr_sv and Os_pv at 400 eV": -5.724, "Zr_sv_GW and Os_sv_GW at 900 eV": -6.437}}, {"distance_Å": 2.0, "all_electrons_eV": -8.125, "VASP_eV": {"Zr_sv and Os at 400 eV": -7.937, "Zr_sv and Os_pv at 400 eV": -7.896, "Zr_sv_GW and Os_sv_GW at 900 eV": -8.133}}, {"distance_Å": 2.2, "all_electrons_eV": -7.77, "VASP_eV": {"Zr_sv and Os at 400 eV": -7.713, "Zr_sv and Os_pv at 400 eV": -7.698, "Zr_sv_GW and Os_sv_GW at 900 eV": -7.776}}, {"distance_Å": 2.4, "all_electrons_eV": -6.712, "VASP_eV": {"Zr_sv and Os at 400 eV": -6.691, "Zr_sv and Os_pv at 400 eV": -6.683, "Zr_sv_GW and Os_sv_GW at 900 eV": -6.709}}]}, "notes_on_the_results": {"doubts": ["At 0.8, 1.3, 1.4, 1.5 Å a coupled-cluster amplitude is over 0.25, so one determinant describes the pair poorly, and MP2 and CCSD(T) are less sure there.", "At 1.5, 1.6, 1.8, 2 Å MP2 is over 1.5 eV and over 10% from CCSD(T), so its second order isn't enough there."]}, "run_times": ["a free atom's levels in PySCF, in r²SCAN and then Hartree–Fock, to choose its frozen core, 2 runs (1 atoms): 7 to 20 s each on 16 vCPUs (AMD EPYC).", "all-electron runs of a free atom in PySCF: a search of its configurations in r²SCAN, and then LDA, PBE0, ωB97M-V, Hartree–Fock, MP2 and CCSD(T), 2 runs (1 atoms): 117 to 340 s each on 16 vCPUs (AMD EPYC, Intel Xeon).", "all-electron runs of the pair at each distance in PySCF: a search of its configurations in r²SCAN, and then LDA, PBE0, ωB97M-V, Hartree–Fock, MP2 and CCSD(T) (2 atoms): 7,771 s on 32 vCPUs (AMD EPYC).", "a search of the pair's configurations, in all-electron Hartree–Fock in PySCF (2 atoms): 6,099 s on 32 vCPUs (Intel Xeon).", "all-electron runs of a free atom in PySCF, from each high-spin filling of its s and d orbitals: r²SCAN, LDA, PBE0, ωB97M-V, Hartree–Fock, MP2 and CCSD(T), 2 runs (1 atoms): 197 to 631 s each on 16 vCPUs (AMD EPYC, Intel Xeon).", "all-electron r²SCAN single points without spin in PySCF, of the pair and its atoms (2 atoms): 599 s on 16 vCPUs (AMD EPYC)."]}